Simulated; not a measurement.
{"formula": "BaZn3Ge2", "space_group": "C2/m", "property": "optical response and colour of a metal", "method": {"name": "r²SCAN", "program": "dft", "known_error": "In our tests on 21 metals, its reflectance near 633 nm missed the measured one by 4 percentage points in the median, but by 19 to 28 in copper, TiN and AuAl₂, and in an earlier test by 38 in VN."}, "notes": ["The spectrum is that of independent particles, without local fields or spin–orbit coupling. The free electrons' damping isn't calculated, but taken as 0.1 eV. The transitions between bands are smeared by 0.1 eV, and their lifetimes, which would smooth peaks and dips, are left out.", "A reflectance is a flat surface's at normal incidence, and the colour is that of its mirror reflection in daylight. They and ε are means over polarisations. The film is free-standing and has that mean ε, and the sunlight is AM1.5G. The sphere is far smaller than the wavelength, and a value for a range is a mean over photon energy.", "The lowest plasmon is taken as the first energy at which ε₁ rises through zero with an ε₂ under 2, or under 5 if that zero is sharp. The strongest peak of energy loss can lie far higher. Over 8 eV ε₁ often grazes zero, so the plasmon can be many eV wide, and another zero could have counted. Its energy hasn't been tested against measurement."], "structure": {"cell": {"a": 16.336, "b": 4.251, "c": 7.867, "beta": 113}, "sites": [["Ba", "4i", 0.1492, 0, 0.0665], ["Zn", "4i", 0.0417, 0, 0.3841], ["Zn", "4i", 0.321, 0, 0.5602], ["Zn", "4i", 0.4097, 0, 0.3448], ["Ge", "4i", 0.1928, 0, 0.6685], ["Ge", "4i", 0.4846, 0, 0.8166]], "relaxed_in": "r²SCAN", "starting_structure": "a calculated one from the Alexandria database"}, "values": {"unscreened_plasma_energy_of_free_electrons_eV": 3.0, "least_unscreened_plasma_energy_over_polarisations_eV": 2.18, "polarisation_of_plasmon_and_onset": "in the direction in which the crystal conducts best", "lowest_plasmon_eV": 12.04, "interband_onset_eV": null, "reflectance_percent": {"450 nm": 57, "550 nm": 56, "633 nm": 53, "650 nm": 53}, "permittivity_at_633_nm": {"ε1": 8.5, "ε2": 24}, "interband_ε2": {"0.5 eV": 43, "0.75 eV": 40, "1 eV": 30, "1.25 eV": 25, "1.5 eV": 23, "2 eV": 25, "3 eV": 19, "5 eV": 6.6}, "colour_CIELAB": {"L*": 79, "a*": -1, "b*": -2, "C*": 2}, "sunlight_absorbed_by_an_opaque_piece_percent": 44, "daylight_through_a_10_nm_film_percent": 16, "width_of_hyperbolic_range_eV": 0.0, "absorption_of_a_small_sphere_in_water_um2_per_um3": {"400 to 700 nm": 11, "700 to 1350 nm": 4.4}, "mean_interband_ε2_from_800_to_2500_nm": 32}, "ground_state": {"method": "r²SCAN", "program": "dft", "energy_above_hull_meV_per_atom": 78, "magnetic_order": "none"}, "notes_on_the_results": {"notes": ["The free electrons' plasma energy is 3.00 eV (3.3 at 28° from a, 3.3 along b and 2.2 at 51° from c). The plasmon is given for light polarised in the direction in which the crystal conducts best. That polarisation's ε₁ first rises through zero at 0.40 eV, but with an ε₂ of 63 that is too damped to count as a plasmon. The lowest zero that is sharp, or has little loss, is the plasmon at 12.04 eV.", "Up to 8 eV, the mean ε₂ of the transitions between bands has a local peak of 44 at 0.6 eV. For light polarised in the direction in which the crystal conducts best, the ε₂ of the transitions between bands is already over 1 at 0.3 eV, the lowest energy that is looked at, so no onset is given. A clear window, in which it stays under 1 just above the plasmon, is looked for only where the plasmon lies under 5 eV.", "The absorption of a small sphere of it in water has no strong, clear peak between 0.5 and 5 eV, but rises to 70 μm² per μm³ by 5 eV. The sphere's plasmon needs ε₁ near −3.5 and a small ε₂.", "From 0.3 eV, the lowest energy that is looked at, to 1.21 eV, ε₁ is negative for one polarisation and positive for another, and that is the widest of several such stretches. But to count as hyperbolic it has to be larger in size than ε₂ in both, and no such range is 0.05 eV wide. Within that stretch it comes nearest at 0.52 eV, where ε is −20 + 51i along b and 26 + 32i at 42° from c."]}, "run_times": {"this_property": ["r²SCAN single point with independent-particle optics (12 atoms, 240 k-points, 60-point k-mesh for the optics, 157 bands, k·p interpolation between the k-points): 38 s on 16 vCPUs (Intel Xeon)."]}}